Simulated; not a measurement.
{"formula": "NiSiAsP2", "space_group": "Cm", "property": "Bader charges", "method": {"name": "r²SCAN, with Bader's analysis of the density", "program": "our DFT code", "known_error": "In our tests on over 100 crystals, our DFT code's and VASP's mean charges of an element differed by 0.01 e in the median, and by about 0.3 e at most, in perchlorates, where our DFT code's match a calculation with all the electrons."}, "notes": ["Sites are numbered by element in the order of the structure's list, and are given only where an element's atoms differ by 0.05 e or more.", "A Bader charge is not an oxidation state: in a salt it's usually smaller, and in an alloy it also counts how the atoms share the space.", "Our own script averages the atoms' charges, and gives any maximum of the density on a bond between two like atoms of a non-metal or metalloid to those atoms.", "Electrons between the atoms, as in an electride, count as an atom's unless the density has a maximum there."], "structure": {"cell": {"a": 10.098, "b": 3.612, "c": 4.716, "beta": 108.14}, "sites": [["Ni", "2a", 0, 0, 0], ["Si", "2a", 0.2233, 0, 0.3085], ["As", "2a", 0.7679, 0, 0.6555], ["P", "2a", 0.4413, 0, 0.2543], ["P", "2a", 0.5525, 0, 0.7486]], "relaxed_in": "r²SCAN", "starting_structure": "a calculated one from the Alexandria database"}, "values": {"mean_charges_e": {"Ni": 0.09, "Si": 1.2, "As": -0.58, "P": -0.35}, "charges_of_unlike_sites_e": {"P1": -0.57, "P2": -0.14}, "mean_basin_volumes_Å3": {"Ni": 11.6, "Si": 12.6, "As": 21.2, "P": 18.2}}, "ground_state": {"method": "r²SCAN", "program": "our DFT code", "energy_above_hull_meV_per_atom": 103, "magnetic_order": "none"}, "run_times": {"this_property": ["Our DFT code, r²SCAN single point with Bader charges (5 atoms, 1,296 k-points): 77 s on 4 vCPUs (Intel Xeon)."]}}